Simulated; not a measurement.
{"formula": "Ag3MnPd3O8", "space_group": "C2/m", "property": "relaxed structure and formation energy", "method": {"name": "r²SCAN", "program": "dft", "known_error": "On oxides and halides in our tests, it missed measured formation enthalpies by 0.07 eV per atom and volumes by 1% on average. Its competing phases and elements may have used any of our builds. Put on one zero, their energies agreed within 0.13 meV per atom in nine of ten, but about one magnetic run in fifty ended in another state."}, "notes": ["A learned potential took the relaxation's first steps, and DFT finished it. No distortion of lower symmetry was looked for, except any that an order of spins or orbitals brings, so the crystal may be unstable against one.", "The hull is built from a list of measured and predicted phases of these elements, in the same method. Most of those were relaxed by a learned potential and then loosely by DFT, which in a few left the potential's cell as it was.", "In our tests the cohesive energies of 22 transition metals missed by 0.4 eV per atom on average, and a compound carries its elements' errors in proportion.", "A label such as Ag1 counts that element's sites, in the structure's order.", "Our list of phases has no other structure of this formula, so none was compared.", "Without a U, r²SCAN can turn an insulating oxide or halide with moments into a metal.", "r²SCAN can give a metal moments that are too large, or that the real one lacks, and can choose the wrong order."], "caution": "Some of these results are doubtful; see the notes after them.", "structure": {"cell": {"a": 10.971, "b": 5.979, "c": 8.015, "beta": 129.15}, "sites": [["Ag", "2a", 0, 0, 0], ["Ag", "4e", 0.25, 0.25, 0], ["Mn", "2d", 0, 0.5, 0.5], ["Pd", "2c", 0, 0, 0.5], ["Pd", "4f", 0.25, 0.25, 0.5], ["O", "4i", 0.0967, 0, 0.3234], ["O", "4i", 0.414, 0, 0.6449], ["O", "8j", 0.1439, 0.2629, 0.6741]], "relaxed_in": "r²SCAN", "before_relaxation": {"source": "a calculated one from the Alexandria database", "space_group": "C2/m", "cell": {"a": 10.749, "b": 6.4, "c": 7.35, "beta": 120.37}, "sites": [["Ag", "2a", 0, 0, 0], ["Ag", "4e", 0.25, 0.25, 0], ["Mn", "2d", 0, 0.5, 0.5], ["Pd", "2c", 0, 0, 0.5], ["Pd", "4f", 0.25, 0.25, 0.5], ["O", "4i", 0.1071, 0, 0.3293], ["O", "4i", 0.3855, 0, 0.6432], ["O", "8j", 0.1402, 0.2405, 0.6659]]}}, "values": {"formation_energy_eV_per_atom": -0.653, "energy_above_hull_meV_per_atom": 99, "cohesive_energy_eV_per_atom": 3.78, "band_gap_eV": 0.0, "states_at_fermi_level_per_eV_per_atom": 0.019, "unenhanced_sommerfeld_coefficient_mJ_per_K2_per_mol_of_atoms": 0.05, "density_g_per_cm3": 6.73, "volume_Å3_per_atom": 13.59, "magnetic_order": "ferrimagnetic", "kind_of_order_is_decided_in_this_method": false, "net_moment_μB_per_formula_unit": 4.0, "dimensions_of_bonding": 3, "is_polar": false, "nearest_neighbours_Å": {"Mn–O": 1.9, "Pd–O": 2.02, "Ag–O": 2.08}, "neighbours": {"Ag1 and Ag2": "2 O at 2.08 to 2.09 Å (180° apart) and 4 Ag at 2.99 to 3.12 Å", "Mn": "6 O (2 at 1.90 and 4 at 1.92 Å) [MnO₆ octahedron, angles 84 to 96°]", "Pd1": "6 O (4 at 2.03 and 2 at 2.24 Å)", "Pd2": "6 O (2 at 2.02, 2 at 2.04 and 2 at 2.31 Å)", "O1": "3 Pd (2 at 2.02 and 1 at 2.24 Å) and 1 Ag at 2.09 Å", "O2": "1 Mn at 1.90 Å and 2 Pd at 2.04 Å", "O3": "1 Mn at 1.92 Å, 2 Pd at 2.03 and 2.31 Å and 1 Ag at 2.08 Å"}, "shortest_distances_of_other_pairs_Å": {"Mn–Pd": 2.99, "Pd–Pd": 2.99, "Ag–Mn": 3.45, "Ag–Pd": 3.45}, "lowest_mixture_of_other_formulas": [{"formula": "AgPdO2", "space_group": "P2/m", "share_of_atoms": 0.8, "formation_energy_eV_per_atom": -0.437, "structure_is_from": "the Materials Project"}, {"formula": "MnO2", "space_group": "P4_2/mnm", "share_of_atoms": 0.2, "formation_energy_eV_per_atom": -2.008, "structure_is_from": "the Materials Project"}], "energy_above_that_mixture_meV_per_atom": 99}, "notes_on_the_results": {"notes": ["The states at the Fermi level are averaged over about 0.1 eV. The mesh of k-points doesn't resolve so few, so they and the Sommerfeld coefficient are only rough.", "Through its 6 O, Mn shares edges with 6 Pd. Through its 6 O, each Pd shares edges with 2 Mn and 4 Pd. That count leaves out Ag.", "The formation energy is relative to fcc Ag, antiferromagnetic δ-Mn (lower in r²SCAN than its usual form), fcc Pd (ferromagnetic in r²SCAN, unlike the real metal; the moments lower that metal by about 10 meV per Pd atom) and O₂ molecules.", "The magnetic order is undecided, since the lowest states are too close to rank with confidence.", "Any gap is under 0.05 eV, as the valence and conduction bands touch or nearly do."]}, "run_times": {"relaxation_and_ground_state": ["The learned potential PET-OMat, first guess at the structure, which DFT may not use (15 atoms): 11 s on 4 vCPUs (AMD EPYC).", "r²SCAN single point, 2 runs (15 atoms): 16 s (144 k-points, light settings) and 24 s (48 k-points, spin-polarised) on 4 vCPUs (AMD EPYC).", "r²SCAN single point, 35 runs (spin-polarised): from 7 s (15 atoms, 144 k-points, light settings) to 4.1 min (30 atoms, 288 k-points) on 16 vCPUs, summing to 14 min.", "r²SCAN relaxation, 4 runs (spin-polarised): from 20 s (15 atoms, 200 k-points, 2 steps) to 93 s (15 atoms, 180 k-points, 22 steps) on 16 vCPUs (AMD EPYC), summing to 3.4 min.", "r²SCAN single point with band energies, 4 runs (15 atoms, 576 k-points, spin-polarised): from 38 s (bands at 15 k-points) to 53 s (bands at 301 k-points) on 16 vCPUs, summing to 2.9 min.", "Together these used 5.4 vCPU-hours."]}}